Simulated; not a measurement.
{"formula": "Ni2Pt5Ga", "space_group": "Pbam", "property": "relaxed structure and formation energy", "method": {"name": "r²SCAN", "program": "our DFT code", "known_error": "On magnetic metals in our tests, it missed measured formation enthalpies by 0.08 eV per atom and volumes by 2% on average. Its competing phases and elements may have used any of our builds. Put on one zero, their energies agreed within 0.13 meV per atom in nine of ten, but about one magnetic run in fifty ended in another state."}, "notes": ["A learned potential took the relaxation's first steps, and DFT finished it. No distortion of lower symmetry was looked for, except any that an order of spins or orbitals brings, so the crystal may be unstable against one.", "The values with spin–orbit coupling rest on a further run, with no atom moved and the spins started along c. All the others leave it out. In our tests on six compounds, our DFT code and VASP differed by 0.01 eV per atom on average in the coupling's effect on the formation energy.", "The hull is built from a list of measured and predicted phases of these elements, in the same method. Most of those were relaxed by a learned potential and then loosely by DFT, which in a few left the potential's cell as it was.", "In our tests the cohesive energies of 22 transition metals missed by 0.4 eV per atom on average, and a compound carries its elements' errors in proportion.", "The states at the Fermi level are averaged over about 0.1 eV.", "A label such as Pt1 counts that element's sites, in the structure's order.", "The formation energy is relative to ferromagnetic fcc Ni, fcc Pt and α-Ga.", "Our list of phases has no other structure of this formula, so none was compared.", "r²SCAN can give a metal moments that are too large, or that the real one lacks, and can choose the wrong order."], "values": {"formation_energy_eV_per_atom": -0.284, "energy_above_hull_meV_per_atom": 22, "cohesive_energy_eV_per_atom": 5.35, "band_gap_eV": 0.0, "states_at_fermi_level_per_eV_per_atom": 0.62, "unenhanced_sommerfeld_coefficient_mJ_per_K2_per_mol_of_atoms": 1.45, "density_g_per_cm3": 17.12, "volume_Å3_per_atom": 14.09, "magnetic_order": "antiferromagnetic", "kind_of_order_is_decided_in_this_method": true, "net_moment_μB_per_formula_unit": 0.0, "formation_energy_with_spin_orbit_eV_per_atom": -0.264, "band_gap_with_spin_orbit_eV": 0.0, "states_at_fermi_level_with_spin_orbit_per_eV_per_atom": 0.67, "dimensions_of_bonding": 3, "is_polar": false, "nearest_neighbours_Å": {"Pt–Ga": 2.57, "Ni–Pt": 2.62}, "neighbours": {"Ni": "10 Pt at 2.62 to 2.76 Å and 2 Ga at 2.86 Å [cuboctahedron]", "Pt1": "4 Ni at 2.68 Å, 2 Ga at 2.71 Å and 6 Pt (4 at 2.75 and 2 at 2.77 Å) [cuboctahedron]", "Pt2": "2 Ga at 2.59 Å, 4 Ni at 2.65 to 2.74 Å and 6 Pt (2 at 2.75, 2 at 2.76 and 2 at 2.80 Å) [cuboctahedron]", "Pt3": "1 Ga at 2.57 Å, 4 Ni (2 at 2.62 and 2 at 2.76 Å) and 7 Pt at 2.72 to 2.80 Å [cuboctahedron]", "Ga": "8 Pt (2 at 2.57, 4 at 2.59 and 2 at 2.71 Å) and 4 Ni at 2.86 Å [cuboctahedron]"}, "shortest_distances_of_other_pairs_Å": {"Ni–Ni": 3.67, "Ga–Ga": 3.9}, "lowest_mixture_of_other_formulas": [{"formula": "Pt3Ga", "space_group": "P4/mbm", "share_of_atoms": 0.5, "formation_energy_eV_per_atom": -0.48, "structure_is_from": "the Materials Project"}, {"formula": "NiPt", "space_group": "P4/mmm", "share_of_atoms": 0.5, "formation_energy_eV_per_atom": -0.132, "structure_is_from": "the Materials Project"}], "energy_above_that_mixture_meV_per_atom": 22}, "structure": {"cell": {"a": 5.42, "b": 10.656, "c": 3.904}, "sites": [["Ni", "4g", 0.2166, 0.1324, 0], ["Pt", "2b", 0, 0, 0.5], ["Pt", "4g", 0.2206, 0.3857, 0], ["Pt", "4h", 0.0412, 0.7406, 0.5], ["Ga", "2d", 0, 0.5, 0.5]], "relaxed_in": "r²SCAN", "before_relaxation": {"source": "a calculated one from the Alexandria database", "space_group": "Pbam", "cell": {"a": 5.451, "b": 10.793, "c": 3.921}, "sites": [["Ni", "4g", 0.2192, 0.1326, 0], ["Pt", "2b", 0, 0, 0.5], ["Pt", "4g", 0.2237, 0.3845, 0], ["Pt", "4h", 0.0317, 0.7421, 0.5], ["Ga", "2d", 0, 0.5, 0.5]]}}, "notes_on_the_results": {"notes": ["The relaxed crystal is itself among the listed phases, one from Alexandria."]}, "run_times": {"relaxation_and_ground_state": ["The learned potential PET-OMat, first guess at the structure, which DFT may not use (16 atoms): 11 s on 4 vCPUs (AMD EPYC).", "Our DFT code, r²SCAN single point, 2 runs (16 atoms): 22 s (192 k-points, light settings) and 38 s (48 k-points, spin-polarised) on 4 vCPUs (Intel Xeon).", "Our DFT code, r²SCAN single point, 21 runs (spin-polarised): from 11 s (16 atoms, 192 k-points, light settings) to 1.9 min (32 atoms, 240 k-points) on 16 vCPUs, summing to 14 min.", "Our DFT code, r²SCAN relaxation, 4 runs (spin-polarised): from 24 s (16 atoms, 180 k-points, 6 steps) to 83 s (32 atoms, 80 k-points, 5 steps) on 16 vCPUs (AMD EPYC), summing to 3.2 min.", "Our DFT code, r²SCAN single point with band energies (32 atoms, 240 k-points, bands at 152 k-points, spin-polarised): 2.7 min on 16 vCPUs (AMD EPYC).", "Our DFT code, r²SCAN single point with density of states (32 atoms, 48 k-points, 384-point k-mesh for the density of states, spin-polarised): 77 s on 16 vCPUs (AMD EPYC).", "Our DFT code, r²SCAN+SOC single point with density of states (32 atoms, 48 k-points, 384-point k-mesh for the density of states): 6.8 min on 16 vCPUs (Intel Xeon).", "Together these used 7.5 vCPU-hours."]}}